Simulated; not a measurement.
{"series": "Ions by the loss of PH3 from Cu(PH3)X, in the gas", "what_changes": "the ligand X", "about": "These values are gathered from the members' own records, and the series may have further members that aren't given here. A pair of members is compared in the methods that have both. The methods disagree on it if two put it in opposite orders, each by more than any stated margin, and it's otherwise too close to tell if one is within that margin. Signs are counted likewise. A percentage is null where the mean size is within the margin. Agreement between methods doesn't show that they're right.", "quantities": [{"quantity": "the threshold at 0 K of dissociative ionisation, in eV", "methods_and_checks": ["A threshold is the least energy that an electron has to bring for the parts at rest, with no barrier or resonance calculated, and a negative one means that the step gives out energy. Single points in PySCF, in a triple-zeta basis with diffuse functions (quadruple zeta for CCSD(T)), on ωB97X-D3(BJ) structures, with a shared spin–orbit shift and, unless the value is vertical, zero-point energy. A member may never have been made. Each ion has the lowest form that any start reached. Other isomers weren't searched for, and may lie lower. The check that follows covers only the members that are marked as within it. On 16 measured thresholds of dissociative ionisation (of halomethanes, three hydrides and three carbonyls), ωB97M-V is off by a mean of 0.25 eV (2.1%), which passes the limit of 3% that was set beforehand, as do its trends."], "members": [{"member": "e⁻ + CuCp(PH3) → CuCp⁺ + PH3 + 2 e⁻ (X = Cp)", "ωB97M-V": 9.17, "PBE0-D3(BJ)": 9.27, "r²SCAN-D4": 9.52, "B2GP-PLYP-D3(BJ)": 9.55, "CCSD(T)": 9.51}, {"member": "e⁻ + CuCl(PH3) → CuCl⁺ + PH3 + 2 e⁻ (X = Cl)", "ωB97M-V": 11.68, "PBE0-D3(BJ)": 11.72, "r²SCAN-D4": 11.87, "B2GP-PLYP-D3(BJ)": 12.0, "CCSD(T)": 11.98}, {"member": "e⁻ + Cu(acac)(PH3) → Cu(acac)⁺ + PH3 + 2 e⁻ (X = acac, acetylacetonato)", "note": "The double hybrid lies 0.88 eV outside the other functionals' range for this value. Either side may be wrong, as where one determinant describes a species badly.", "ωB97M-V": 9.03, "PBE0-D3(BJ)": 8.91, "r²SCAN-D4": 8.93, "B2GP-PLYP-D3(BJ)": 9.91}, {"member": "e⁻ + Cu(nacnac)(PH3) → Cu(nacnac)⁺ + PH3 + 2 e⁻ (X = nacnac, N,N'-dimethyl-2,4-pentanediiminato)", "note": "In the reference determinant of B2GP-PLYP-D3(BJ), Cu(nacnac)⁺ is a mixture of spins (⟨S²⟩ is 0.91, against 0.75 for a pure doublet), which makes B2GP-PLYP-D3(BJ) less sure.", "ωB97M-V": 7.68, "PBE0-D3(BJ)": 7.77, "r²SCAN-D4": 7.99, "B2GP-PLYP-D3(BJ)": 8.08}], "agreement": {"margin": 0.05, "all methods": {"on_each_member's_sign": {"agree": 4, "disagree": 0}, "on_each_pair's_order": {"agree": 5, "disagree": 1}}, "PBE0-D3(BJ) against ωB97M-V": {"on_each_member's_sign": {"agree": 4, "disagree": 0}, "on_each_pair's_order": {"agree": 6, "disagree": 0}, "mean_difference": 0.0275, "mean_absolute_difference_as_percent_of_the_mean_size": 0.9, "mean_absolute_difference_in_changes_between_members_as_percent_of_their_mean_size": 5.8}, "r²SCAN-D4 against ωB97M-V": {"on_each_member's_sign": {"agree": 4, "disagree": 0}, "on_each_pair's_order": {"agree": 6, "disagree": 0}, "mean_difference": 0.188, "mean_absolute_difference_as_percent_of_the_mean_size": 2.5, "mean_absolute_difference_in_changes_between_members_as_percent_of_their_mean_size": 12.1}, "B2GP-PLYP-D3(BJ) against ωB97M-V": {"on_each_member's_sign": {"agree": 4, "disagree": 0}, "on_each_pair's_order": {"agree": 5, "disagree": 1}, "mean_difference": 0.495, "mean_absolute_difference_as_percent_of_the_mean_size": 5.3, "mean_absolute_difference_in_changes_between_members_as_percent_of_their_mean_size": 14.0}, "CCSD(T) against ωB97M-V": {"on_each_member's_sign": {"agree": 2, "disagree": 0}, "on_each_pair's_order": {"agree": 1, "disagree": 0}, "mean_difference": 0.32, "mean_absolute_difference_as_percent_of_the_mean_size": 3.1, "mean_absolute_difference_in_changes_between_members_as_percent_of_their_mean_size": 1.6}}}, {"quantity": "the threshold at 0 K of dissociative attachment, with the electron on what remains, in eV", "methods_and_checks": ["A threshold is the least energy that an electron has to bring for the parts at rest, with no barrier or resonance calculated, and a negative one means that the step gives out energy. Single points in PySCF, in a triple-zeta basis with diffuse functions (quadruple zeta for CCSD(T)), on ωB97X-D3(BJ) structures, with a shared spin–orbit shift and, unless the value is vertical, zero-point energy. A member may never have been made. Each ion has the lowest form that any start reached. Other isomers weren't searched for, and may lie lower. Thresholds of attachment aren't checked against measurements."], "members": [{"member": "e⁻ + CuCp(PH3) → CuCp⁻ + PH3 (X = Cp)", "note": "CuCp⁻ keeps 1 imaginary mode, of up to 67i cm⁻¹, which pushing the atoms that way didn't remove.", "ωB97M-V": 0.93, "PBE0-D3(BJ)": 0.96, "r²SCAN-D4": 1.11, "B2GP-PLYP-D3(BJ)": 1.16, "CCSD(T)": 1.12}, {"member": "e⁻ + CuCl(PH3) → CuCl⁻ + PH3 (X = Cl)", "ωB97M-V": 0.36, "PBE0-D3(BJ)": 0.38, "r²SCAN-D4": 0.48, "B2GP-PLYP-D3(BJ)": 0.55, "CCSD(T)": 0.52}, {"member": "e⁻ + Cu(acac)(PH3) → Cu(acac)⁻ + PH3 (X = acac, acetylacetonato)", "ωB97M-V": 1.0, "PBE0-D3(BJ)": 1.02, "r²SCAN-D4": 1.16, "B2GP-PLYP-D3(BJ)": 1.24}], "agreement": {"margin": 0.05, "all methods": {"on_each_member's_sign": {"agree": 3, "disagree": 0}, "on_each_pair's_order": {"agree": 2, "disagree": 0, "too_close_to_tell": 1}}, "PBE0-D3(BJ) against ωB97M-V": {"on_each_member's_sign": {"agree": 3, "disagree": 0}, "on_each_pair's_order": {"agree": 3, "disagree": 0}, "mean_difference": 0.0233, "mean_absolute_difference_as_percent_of_the_mean_size": 3.1, "mean_absolute_difference_in_changes_between_members_as_percent_of_their_mean_size": 1.6}, "r²SCAN-D4 against ωB97M-V": {"on_each_member's_sign": {"agree": 3, "disagree": 0}, "on_each_pair's_order": {"agree": 2, "disagree": 0, "too_close_to_tell": 1}, "mean_difference": 0.153, "mean_absolute_difference_as_percent_of_the_mean_size": 20.1, "mean_absolute_difference_in_changes_between_members_as_percent_of_their_mean_size": 9.4}, "B2GP-PLYP-D3(BJ) against ωB97M-V": {"on_each_member's_sign": {"agree": 3, "disagree": 0}, "on_each_pair's_order": {"agree": 3, "disagree": 0}, "mean_difference": 0.22, "mean_absolute_difference_as_percent_of_the_mean_size": 28.8, "mean_absolute_difference_in_changes_between_members_as_percent_of_their_mean_size": 7.8}, "CCSD(T) against ωB97M-V": {"on_each_member's_sign": {"agree": 2, "disagree": 0}, "on_each_pair's_order": {"agree": 1, "disagree": 0}, "mean_difference": 0.175, "mean_absolute_difference_as_percent_of_the_mean_size": 27.1, "mean_absolute_difference_in_changes_between_members_as_percent_of_their_mean_size": 5.3}}}]}